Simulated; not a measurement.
{"subject": "Diffusion of one Al adatom at an A step (with a square microfacet) of Pt(111)", "series": ["Adatoms at an A step (with a square microfacet) of Pt(111), in which the adatom changes", "Al adatoms at an A step (with a square microfacet) of metals' close-packed faces, in which the substrate's metal changes"], "substrate": "The cell has Pt₈₀ and one adatom, in 11.08 × 11.42 Å at 90°, and is 24.5 Å high. It was cut from the fcc crystal (a = 3.918 Å in PBEsol), with close-packed rows along x, and its lowest 40 atoms are held. The slab is the vicinal (3 2 2) face, whose straight steps have no kinks and lie only four or five rows apart. The clean slab was relaxed in each semilocal method, also from one random shake, which found nothing lower by over 0.02 eV. No other reconstruction was tried, whatever the real face does.", "method": {"PBEsol": "Plane-wave PAW in the DFT code, with a cutoff of 420 eV (the middle of a smooth one), 3 × 3 k-points centred on Γ, Gaussian smearing of 0.15 eV extrapolated to zero, and a dipole correction. Sites and saddles were run without spin, unless a test of each found a lower magnetic state. Each site and saddle is converged to 0.03 eV/Å on DFT's own forces, and each saddle's DFT curvature along its path is negative or nearly zero, unless a doubt says otherwise. Forces had an SCF tolerance of 1e-6 eV an atom, which is looser than the default. Each energy had the default, and the program's search for lower electronic states. In a magnetic slab that search keeps the order of the slab's moments.", "r²SCAN+rVV10": "Converged in the same way at its own lattice constant (+0.2%), with a cutoff of 570 eV. Its points began at PBEsol's, and it had no search of its own for other sites or paths.", "RPBE": "Converged in the same way at its own lattice constant (+1.9%), with a cutoff of 420 eV. Its points began at PBEsol's, and it had no search of its own for other sites or paths.", "search": "The learned potential PET-MAD-S v1.6.0 and then PET-OMAD-S v1.0.0, corrected to this case's 34 PBEsol points, proposed the structures. From 19 unlike places it found 7 sites and traced 3 paths between sites, and 5 exchanges with one surface atom, of which DFT followed the lowest if it came within about 0.6 eV of the hops. Every energy here is DFT's, but which sites a saddle joins, and the stability of each point in other directions, rest on that corrected potential.", "left_out": "The energies have no zero-point or thermal part, and no spin–orbit coupling. The cell is neutral, and the surface has no defects but those named."}, "known_errors": ["Against 5 measured barriers along steps, r²SCAN+rVV10's median error is 35% (0.27 eV), and against 10 measured Ehrlich–Schwoebel barriers it is 0.15 eV (120% of their mean size), with 0.68 eV the worst. PBEsol's are 39% and 136%, and RPBE's 30% and 98%. Always guessing the median measured value would err by 18% and 0.05 eV (44%), so both miss our marks. It was noticed afterwards that one measured descent probably counts from a trap at the step's brink. Counted so, r²SCAN+rVV10's median error falls to 0.10 eV (85%), which still misses. Real steps have kinks, at which descent can be easier. On flat faces, mostly of metals, r²SCAN+rVV10's barriers have a median error of 26% against 87 measurements, which misses our mark of 20%.", "Against 26 measured adsorption energies of metal atoms, nearly all on metals, r²SCAN+rVV10's median error is 26% (0.53 eV; always guessing the measured median gives 15%), and it binds too strongly in 21. That misses our mark of 10%.", "A harder search from other starts, begun on another potential, was made for 7 random cases of this sort (1 slower one had not ended, and may do worse). It changed none of 27 barriers by over 0.03 eV, and 1 more had a value in only one of the searches. Rearranged structures are only met by chance, and it met one over 0.1 eV below the usual search's lowest in none of those cases.", "In 4 random cases at steps, one more layer with a finer k-mesh and more vacuum changed barriers by a mean of 0.02 eV (4% of their mean size) and at most 0.05 eV, and adsorption energies by a mean of 0.01 eV (1% or less of their mean size) and at most 0.01 eV. It changed one case's Ehrlich–Schwoebel barriers by more, from +0.09 to -0.06 eV by a hop, and from -0.07 to -0.16 by exchange. Wider terraces weren't tried. "], "meanings": "An adsorption energy is from the clean slab and the free atom, and is negative where the atom binds. The terrace's hop runs along the step, between the first and second rows behind the edge's own. A barrier for descending counts from the lowest site at the brink, or from the terrace's if the brink has none. An Ehrlich–Schwoebel barrier is the descent's saddle less that of the terrace's hop. In an exchange the adatom takes the place of an atom of the edge, and pushes it out to the step's foot. Exchange on the terrace and along the foot isn't covered, though on some (100) faces it is the terrace's easier move.", "doubts": ["Some of these results are doubtful; see the notes after them."], "energies_eV": {"barrier for hopping on the terrace": {"PBEsol": 0.238, "r²SCAN+rVV10": 0.258, "RPBE": 0.225}, "barrier for hopping along the step's foot": {"PBEsol": 0.803, "r²SCAN+rVV10": 0.793, "RPBE": 0.756}, "barrier for descending by a hop": {"PBEsol": 0.495, "r²SCAN+rVV10": 0.487, "RPBE": 0.45}, "Ehrlich–Schwoebel barrier, by a hop": {"PBEsol": 0.169, "r²SCAN+rVV10": 0.185, "RPBE": 0.146}, "barrier for descending by exchange": {"PBEsol": 0.294, "r²SCAN+rVV10": 0.247, "RPBE": 0.166}, "Ehrlich–Schwoebel barrier, by exchange": {"PBEsol": -0.033, "r²SCAN+rVV10": -0.055, "RPBE": -0.139}, "energy at the step's foot, from the terrace": {"PBEsol": -1.228, "r²SCAN+rVV10": -1.213, "RPBE": -1.09}, "adsorption energy at the step's foot": {"PBEsol": -6.332, "r²SCAN+rVV10": -6.372, "RPBE": -5.427}}, "agreement_between_methods": ["The barrier for hopping along the step's foot spans 0.047 eV among these 3 methods, or 6% of their mean size.", "The adsorption energy at the step's foot spans 0.945 eV among these 3 methods, or 16% of their mean size.", "Of descent by a hop and descent by exchange, descent by exchange is lower in PBEsol, r²SCAN+rVV10 and RPBE.", "They agree on the sign of each energy that more than one of them gives."], "rates_per_second": {"about": "At 25, 100, 250 and 400 °C, for crossing one copy of that saddle from the site that its barrier counts from, by transition-state theory with no tunnelling or recrossing. Every method takes PBEsol's prefactors, which treat the adatom alone, on a held slab, as a quantum harmonic oscillator. The prefactors haven't been checked against measurements, and an error of 0.1 eV in a barrier changes a rate 49-fold at 25 °C and 5.6-fold at 400 °C.", "hopping on the terrace": {"prefactor": "4.6e12, 4.6e12, 4.6e12, 4.6e12 (from vibrations of 5.8, 5.9 and 9.6 THz at the site, and 7.5 and 9.6 THz across the saddle)", "PBEsol": "4.4e8, 2.8e9, 2.3e10, 7.5e10", "r²SCAN+rVV10": "2.0e8, 1.5e9, 1.5e10, 5.3e10", "RPBE": "7.2e8, 4.2e9, 3.1e10, 9.4e10", "fastest_over_slowest": "3.6, 2.8, 2.1, 1.8"}, "hopping along the step's foot": {"prefactor": "8.0e12, 7.8e12, 7.7e12, 7.6e12 (from vibrations of 7.1, 7.5 and 9.0 THz at the site, and 6.4 and 10.0 THz across the saddle)", "PBEsol": "2.1e-1, 1.1e2, 1.4e5, 7.4e6", "r²SCAN+rVV10": "3.1e-1, 1.5e2, 1.8e5, 8.8e6", "RPBE": "1.3e0, 4.8e2, 4.0e5, 1.7e7", "fastest_over_slowest": "6.2, 4.3, 2.8, 2.2"}, "descending by a hop": {"prefactor": "5.5e12, 5.5e12, 5.4e12, 5.4e12 (from vibrations of 5.9, 6.3 and 9.9 THz at the site, and 7.2 and 9.4 THz across the saddle)", "PBEsol": "2.4e4, 1.1e6, 9.2e7, 1.1e9", "r²SCAN+rVV10": "3.2e4, 1.4e6, 1.1e8, 1.2e9", "RPBE": "1.4e5, 4.6e6, 2.5e8, 2.3e9", "fastest_over_slowest": "5.8, 4.1, 2.7, 2.2"}, "descending by exchange": {"prefactor": "4.6e12, 4.6e12, 4.6e12, 4.6e12 (assumed to be that for hopping on the terrace, so these rates may be tenfold off or more)", "note": "The barrier is under 3 kT from 400 °C in RPBE. The motion is then no longer by separate hops, and the rate is only a scale.", "PBEsol": "4.9e7, 4.9e8, 6.7e9, 2.9e10", "r²SCAN+rVV10": "3.1e8, 2.1e9, 1.9e10, 6.4e10", "RPBE": "7.2e9, 2.6e10, 1.1e11, 2.6e11", "fastest_over_slowest": "1.5e2, 54, 17, 9.1"}}, "sites_and_saddles_in_PBEsol": {"terrace site": {"nearest_neighbours_A": "3 Pt at 2.41", "distance_beyond_the_edge's_row_A": -3.01, "height_over_the_edge's_row_A": 1.97, "most_displaced_atom_of_the_slab": "Pt, by 0.12 Å", "adatom's_Bader_charge_e": 1.43, "adatom's_Hirshfeld_moment_muB": 0.0, "change_in_the_work_function_eV": -0.48, "atoms_around_the_adatom_A": "Al 0.00 0.00 0.00; Pt -1.44 -1.11 -1.58; Pt 1.44 -1.11 -1.58; Pt 0.00 1.27 -2.05; Pt 0.00 -3.39 -1.33; Pt 2.79 1.21 -2.11; Pt -2.79 1.21 -2.11; Pt 0.00 -0.88 -4.00"}, "saddle on the terrace": {"energy_over_the_terrace_site_eV": 0.238, "nearest_neighbours_A": "1 Pt at 2.35, 1 Pt at 2.36", "distance_beyond_the_edge's_row_A": -3.43, "height_over_the_edge's_row_A": 2.0, "most_displaced_atom_of_the_slab": "Pt, by 0.14 Å", "adatom's_Bader_charge_e": 1.34, "adatom's_Hirshfeld_moment_muB": 0.0, "change_in_the_work_function_eV": -0.45, "adatom's_rough_share_of_the_motion_along_the_path": 0.91, "atoms_around_the_adatom_A": "Al 0.00 0.00 0.00; Pt 0.72 -1.59 -1.57; Pt -0.76 0.88 -2.05; Pt 2.03 0.79 -1.93; Pt -2.08 -1.46 -1.49; Pt 0.67 3.11 -2.49; Pt -0.73 -3.81 -1.28; Pt 3.46 -1.51 -1.60; Pt -3.51 0.80 -2.06"}, "site at the brink": {"energy_over_the_terrace_site_eV": -0.089, "nearest_neighbours_A": "2 Pt at 2.40, 1 Pt at 2.41", "distance_beyond_the_edge's_row_A": -0.56, "height_over_the_edge's_row_A": 1.82, "most_displaced_atom_of_the_slab": "Pt, by 0.15 Å", "adatom's_Bader_charge_e": 1.43, "adatom's_Hirshfeld_moment_muB": 0.0, "change_in_the_work_function_eV": -0.49, "atoms_around_the_adatom_A": "Al 0.00 0.00 0.00; Pt 1.47 -1.01 -1.60; Pt -1.48 -1.01 -1.60; Pt 0.00 1.41 -1.95; Pt 2.78 1.36 -1.99; Pt -2.78 1.36 -1.99; Pt 0.00 -0.86 -3.89"}, "saddle of the descent by a hop": {"energy_over_the_terrace_site_eV": 0.407, "nearest_neighbours_A": "2 Pt at 2.35", "distance_beyond_the_edge's_row_A": 1.12, "height_over_the_edge's_row_A": 1.57, "most_displaced_atom_of_the_slab": "Pt, by 0.15 Å", "adatom's_Bader_charge_e": 1.27, "adatom's_Hirshfeld_moment_muB": 0.0, "change_in_the_work_function_eV": -0.53, "adatom's_rough_share_of_the_motion_along_the_path": 0.98, "atoms_around_the_adatom_A": "Al 0.00 0.00 0.00; Pt 1.47 0.70 -1.69; Pt -1.47 0.70 -1.69; Pt 0.00 3.02 -2.09; Pt 1.38 -1.50 -3.31; Pt -1.38 -1.50 -3.31; Pt 0.00 0.83 -3.98"}, "saddle of the descent by exchange": {"energy_over_the_terrace_site_eV": 0.205, "nearest_neighbours_A": "1 Pt at 2.30, 1 Pt at 2.33, 1 Pt at 2.51, 1 Pt at 2.76", "distance_beyond_the_edge's_row_A": -0.6, "height_over_the_edge's_row_A": 1.31, "most_displaced_atom_of_the_slab": "Pt, by 1.05 Å, with its neighbours 1 Al at 2.30, 1 Pt at 2.53, 1 Pt at 2.56, 1 Pt at 2.67 Å", "adatom's_Bader_charge_e": 1.67, "adatom's_Hirshfeld_moment_muB": 0.0, "change_in_the_work_function_eV": -0.36, "adatom's_rough_share_of_the_motion_along_the_path": 0.36, "atoms_around_the_adatom_A": "Al 0.00 0.00 0.00; Pt -1.26 -1.66 -0.97; Pt 0.79 1.55 -1.55; Pt 2.10 -0.86 -1.08; Pt -1.98 1.30 -1.42; Pt 0.67 -0.82 -3.30; Pt -3.68 -0.92 -1.10; Pt -2.05 -0.81 -3.37; Pt 3.51 1.44 -1.52"}, "site at the step's foot": {"energy_over_the_terrace_site_eV": -1.228, "nearest_neighbours_A": "2 Pt at 2.44, 2 Pt at 2.53, 1 Pt at 2.64", "distance_beyond_the_edge's_row_A": 2.25, "height_over_the_edge's_row_A": -0.15, "most_displaced_atom_of_the_slab": "Pt, by 0.23 Å", "adatom's_Bader_charge_e": 1.77, "adatom's_Hirshfeld_moment_muB": 0.0, "change_in_the_work_function_eV": -0.22, "atoms_around_the_adatom_A": "Al 0.00 0.00 0.00; Pt -1.48 -0.10 -1.94; Pt 1.48 -0.10 -1.94; Pt -1.40 2.10 -0.23; Pt 1.41 2.10 -0.24; Pt 0.00 -2.31 -1.27; Pt 0.00 2.28 -2.55; Pt -2.79 -2.41 -1.48; Pt 2.79 -2.41 -1.48"}, "saddle along the step's foot": {"energy_over_the_terrace_site_eV": -0.424, "nearest_neighbours_A": "1 Pt at 2.35, 1 Pt at 2.52, 1 Pt at 2.58, 1 Pt at 2.71", "distance_beyond_the_edge's_row_A": 2.92, "height_over_the_edge's_row_A": -0.16, "most_displaced_atom_of_the_slab": "Pt, by 0.35 Å", "adatom's_Bader_charge_e": 1.58, "adatom's_Hirshfeld_moment_muB": 0.0, "change_in_the_work_function_eV": -0.25, "adatom's_rough_share_of_the_motion_along_the_path": 0.95, "atoms_around_the_adatom_A": "Al 0.00 0.00 0.00; Pt 0.22 0.61 -2.26; Pt -1.20 -1.70 -1.43; Pt 0.19 2.55 -0.35; Pt 1.56 -1.68 -1.44; Pt -2.60 0.57 -1.96; Pt 3.01 0.58 -1.97; Pt -2.58 2.78 -0.40; Pt 2.97 2.79 -0.41; Pt -1.19 2.95 -2.68"}}, "clean_surface": {"work_function_eV": {"PBEsol": 5.7, "r²SCAN+rVV10": 5.69, "RPBE": 5.43}, "largest_Hirshfeld_moment_of_an_atom_muB": {"PBEsol": 0.0, "r²SCAN+rVV10": 0.25, "RPBE": 0.0}}, "free_atom": {"moment_muB": {"PBEsol": 1.0, "r²SCAN+rVV10": 1.0, "RPBE": 1.0}}, "notes_on_the_results": {"doubts": ["The clean slab is magnetic in r²SCAN+rVV10 (up to 0.25 μB on an atom), but not in PBEsol and RPBE. That magnetism may be an error of the functional, which its values then carry."]}, "run_times": ["r²SCAN+rVV10 relaxation of a bulk metal in the DFT code (1 atoms): 10 s on 8 vCPUs (AMD EPYC).", "r²SCAN+rVV10 relaxation of a clean slab (80 atoms): 2,640 s on 16 vCPUs (AMD EPYC).", "PBEsol relaxation of a bulk metal in the DFT code (1 atoms): 7 s on 8 vCPUs (AMD EPYC).", "PBEsol relaxation of a clean slab, 2 runs (80 atoms): 131 to 319 s each on 16 vCPUs (AMD EPYC).", "search for sites and paths on the learned potential PET-MAD-S v1.6.0 (81 atoms): 434 s on 8 vCPUs (AMD EPYC).", "PBEsol single points that steer the search in the DFT code, 4 runs (81 atoms): 93 to 455 s each on 16 vCPUs (AMD EPYC, Intel Xeon).", "search for sites and paths on the learned potential PET-OMAD-S v1.0.0, corrected to the DFT points so far, 3 runs (81 atoms): 212 to 542 s each on 8 vCPUs (AMD EPYC).", "PBEsol points that settle a minimum, and its search for lower states, in the DFT code, 4 runs (81 atoms): 316 to 404 s each on 16 vCPUs (AMD EPYC).", "PBEsol points that settle a saddle, and its search for lower states, in the DFT code, 4 runs (81 atoms): 367 to 713 s each on 16 vCPUs (AMD EPYC, Intel Xeon).", "PBEsol single point of a clean slab, with the search for lower states, in the DFT code (80 atoms): 296 s on 16 vCPUs (AMD EPYC).", "PBEsol states of a free atom in the DFT code (1 atoms): 65 s on 8 vCPUs (AMD EPYC).", "PBEsol single points for the adatom's vibrations in the DFT code, 6 runs (81 atoms): 154 to 457 s each on 16 vCPUs (AMD EPYC, Intel Xeon).", "r²SCAN+rVV10 single point of a clean slab, with the search for lower states, in the DFT code (80 atoms): 978 s on 16 vCPUs (AMD EPYC).", "r²SCAN+rVV10 states of a free atom in the DFT code (1 atoms): 332 s on 8 vCPUs (AMD EPYC).", "r²SCAN+rVV10 points that settle a minimum, and its search for lower states, in the DFT code, 3 runs (81 atoms): 896 to 3,158 s each on 16 vCPUs (AMD EPYC, Intel Xeon).", "r²SCAN+rVV10 points that settle a saddle, and its search for lower states, in the DFT code, 4 runs (81 atoms): 1,374 to 3,543 s each on 16 vCPUs (AMD EPYC, Intel Xeon).", "RPBE relaxation of a bulk metal in the DFT code (1 atoms): 8 s on 8 vCPUs (AMD EPYC).", "RPBE relaxation of a clean slab, 2 runs (80 atoms): 104 to 449 s each on 16 vCPUs (AMD EPYC).", "RPBE single point of a clean slab, with the search for lower states, in the DFT code (80 atoms): 444 s on 16 vCPUs (AMD EPYC).", "RPBE states of a free atom in the DFT code (1 atoms): 41 s on 8 vCPUs (AMD EPYC).", "RPBE points that settle a minimum, and its search for lower states, in the DFT code, 3 runs (81 atoms): 353 to 544 s each on 16 vCPUs (AMD EPYC, Intel Xeon).", "RPBE points that settle a saddle, and its search for lower states, in the DFT code, 4 runs (81 atoms): 504 to 821 s each on 16 vCPUs (AMD EPYC, Intel Xeon)."]}